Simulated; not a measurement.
{"formula": "SbP2O7", "space_group": "P2_1/c", "property": "Bader charges", "method": {"name": "r²SCAN, with Bader's analysis of the density", "program": "our DFT code", "known_error": "In our tests on over 100 crystals, our DFT code's and VASP's mean charges of an element differed by 0.01 e in the median, and by about 0.3 e at most, in perchlorates, where our DFT code's match a calculation with all the electrons."}, "notes": ["Sites are numbered by element in the order of the structure's list, and are given only where an element's atoms differ by 0.05 e or more.", "A Bader charge is not an oxidation state: in a salt it's usually smaller, and in an alloy it also counts how the atoms share the space.", "Our own script averages the atoms' charges, and gives any maximum of the density on a bond between two like atoms of a non-metal or metalloid to those atoms.", "The values leave out spin–orbit coupling.", "The remaining notes are on the crystal's structure and ground state.", "The gap in r²SCAN is typically 20 to 30% too narrow, by our tests."], "caution": "The crystal's structure or ground state is in some doubt; see the notes after the results.", "values": {"mean_charges_e": {"Sb": 2.77, "P": 3.89, "O": -1.51}, "charges_of_unlike_sites_e": {"Sb1": 2.21, "Sb2": 3.32, "O1": -1.5, "O2": -1.46, "O3": -1.52, "O4": -1.59, "O5": -1.49, "O6": -1.54, "O7": -1.47, "O8": -1.52, "O9": -1.48, "O10": -1.5, "O11": -1.47, "O12": -1.6, "O13": -1.47, "O14": -1.5}, "mean_basin_volumes_Å3": {"Sb": 13.2, "P": 2.8, "O": 16.1}}, "structure": {"cell": {"a": 8.114, "b": 15.854, "c": 8.277, "beta": 90.04}, "sites": [["Sb", "4e", 0.1302, 0.1288, 0.4875], ["Sb", "4e", 0.3481, 0.6322, 0.5379], ["P", "4e", 0.0428, 0.1702, 0.8859], ["P", "4e", 0.2471, 0.5898, 0.1524], ["P", "4e", 0.2826, 0.0732, 0.0675], ["P", "4e", 0.4649, 0.6704, 0.9145], ["O", "4e", 0.0168, 0.1609, 0.7063], ["O", "4e", 0.1224, 0.6726, 0.522], ["O", "4e", 0.1275, 0.6601, 0.1179], ["O", "4e", 0.1277, 0.0864, 0.9509], ["O", "4e", 0.1505, 0.2428, 0.939], ["O", "4e", 0.1795, 0.5032, 0.1421], ["O", "4e", 0.2662, 0.5215, 0.6111], ["O", "4e", 0.2801, 0.1289, 0.21], ["O", "4e", 0.3465, 0.6051, 0.3114], ["O", "4e", 0.3566, 0.1553, 0.6193], ["O", "4e", 0.3547, 0.6671, 0.7637], ["O", "4e", 0.4003, 0.5972, 0.0263], ["O", "4e", 0.4295, 0.085, 0.9494], ["O", "4e", 0.4366, 0.7454, 0.4996]], "relaxed_in": "r²SCAN", "starting_structure": "a measured one from the Crystallography Open Database"}, "ground_state": {"method": "r²SCAN", "program": "our DFT code", "energy_above_hull_meV_per_atom": 0, "magnetic_order": "none"}, "notes_on_the_results": {"notes": ["The remaining notes are on the crystal's structure and ground state.", "The crystal's relaxation moved far from the starting structure."]}, "run_times": {"this_property": ["Our DFT code, r²SCAN single point with Bader charges (80 atoms, 48 k-points): 1.8 min on 16 vCPUs (AMD EPYC)."]}}